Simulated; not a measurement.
{"layers_of": "Si", "formula": "Si", "series": "Only the coverage changes.", "face": "MnP-type RhSi(011)", "about": "Part of a network of reactions for the thermal atomic layer deposition of RhSi on itself. The slab was cut from the crystal at rev-vdW-DF2's lattice (a = 5.570, b = 3.107, c = 6.393 Å), and is 7.0 Å thick, with its lowest 50% of atoms held and Si outermost. In rev-vdW-DF2 it had the lowest surface energy of 38 endings of 9 low-index faces that aren't polar, each in its smallest cell, at chemical potentials midway between those of the film's equilibria with its two neighbouring solids. In rev-vdW-DF2's tests of this slab with Cl, CO and an adatom, a finer k-mesh than the energies' moved an energy of adsorption by up to 0.02 eV (1.2%), and more held layers by 0.05 eV (3.8%), where the percentages are of those energies' mean size. The film is taken to be this form of the crystal, though it may grow in another, or be amorphous.", "method": "Plane-wave PAW DFT in our DFT code. rev-vdW-DF2 made the structures and vibrations, from starts that learned potentials proposed, and r²SCAN+rVV10, optB88-vdW and RPBE are single points on those structures. optB88-vdW is close kin to rev-vdW-DF2, so their agreement shows little. RPBE has no dispersion, so it binds large fragments too weakly, to the slab and to each other. A star marks what is adsorbed. Energies are electronic, with no zero-point energy unless they say so. PET-MAD ran with D3 dispersion. The slab is Rh48Si48, with its lowest 48 atoms held, in a cell of 1.58 nm² by 22.5 Å, with a dipole correction. Its k-mesh is 2×2 shifted for structures and 2×2 shifted for energies, which are extrapolated from a Gaussian smearing of 0.2 eV. Each energy had a search for lower electronic states. rev-vdW-DF2's also tested for a magnet, and the other methods have spin only where it found one. Each layer is the lowest that was found with every copy whole and touching the slab, and with no atom of the slab over about 1.8 Å from its site. It has to repeat with the cell, so an order that doesn't fit is missed. Copies may not come within bonding distance, of about 1.25 single bonds, except by metal, Si or B atoms, or as bare P. Nothing here tests a layer against breaking up, or against a compound of the film.", "known_errors": ["Against 9 binding energies of H, O and small molecules on Ru, Rh and Ir, derived from measurements, the mean absolute error was 0.33 eV (29% of the mean size) in rev-vdW-DF2, 0.49 (43%) in r²SCAN+rVV10, 0.33 (29%) in optB88-vdW and 0.29 (25%) in RPBE. In rev-vdW-DF2, all of them were too strong. RPBE's error is mostly that of NH₃ and two alkanes, which it binds too weakly or not at all. In rev-vdW-DF2, 7 differences between them of over 0.2 eV (0.61 on average) were 25% off, and 100% had the right sign. So rev-vdW-DF2 missed our pass mark (0.2 eV and 25%, with differences under 50% off and 85% right in sign). Trends between faces are barely tested. No measured case had a halogen, a precursor or a large ligand, or was on Mo or a compound.", "Against the 7 densest layers seen in vacuum on Ru and Rh, the mean absolute error was 0.10 of a layer (17% of the mean size) in rev-vdW-DF2, 0.14 (23%) in r²SCAN+rVV10, 0.10 (17%) in optB88-vdW and 0.08 (14%) in RPBE. Ours end where one more molecule binds by under 30 kT, partly at assumed temperatures, and Cl's and Br's were 56% and 31% too dense in rev-vdW-DF2, though slow sticking may limit the measured ones. Against 2 measured falls of binding with coverage on Ru, the mean absolute error was 0.18 eV (41% of the mean size) in rev-vdW-DF2, 0.15 (34%) in r²SCAN+rVV10, 0.18 (40%) in optB88-vdW and 0.07 (16%) in RPBE. So rev-vdW-DF2 met our pass mark (20% in the layers, and 0.2 eV and 50% in the falls). No measured case was of a large ligand, or on Mo or a compound.", "For 42 random fragments and faces, a search twice as long from another seed differed by 0.010 eV a copy on average over 216 counts (4% of their mean change with coverage), and 0.24 at worst, where no atom of the slab had moved by over 0.8 Å. Where one had, it was 0.037 eV a copy on average over 69 counts (11% of their mean change with coverage), and 0.23 at worst.", "In 54 random cases with no spin in the narrower cells, VASP's r²SCAN+rVV10 gave the changes in a copy's mean energy with coverage within 0.011 eV of this program's on average (2.4% of their mean size), and 0.05 eV at worst."], "search": "At each count the learned potential PET-MAD began 64 to 144 relaxations, of ordered and random arrangements and of changes to the lowest. Another learned potential also ranked the lowest, with short anneals. DFT relaxed up to 4 of each count, and a lower one may exist.", "reaction": "SiH4(g) → Si* + 2 H2(g)", "how_to_read": "A further copy's energy is the mean for those added since the row before. Structures have z from the clean slab's highest atom. Only the last listed copy vibrates, with everything else still, and it needn't be a typical one.", "clean_face_in_rev-vdW-DF2": {"sides_Å": [[13.22, 0.0], [-5.57, 11.98]], "repeats_of_its_smallest_cell": 4, "work_function_eV": 4.84, "highest_atoms_Å": "Si 11.71 0.80 -1.38; Si 7.02 3.80 -1.38; Si -2.37 9.79 -1.38; Si 2.32 6.80 -1.38; Si 4.75 9.46 -1.38; Si 5.62 0.48 -1.38; Si 9.45 6.47 -1.38; Si 0.93 3.47 -1.38; Rh 2.45 9.17 -0.78; Rh 3.32 0.18 -0.78; Rh 7.15 6.17 -0.78; Rh -1.38 3.18 -0.78; Rh 7.72 1.59 -0.78; Rh 3.02 4.59 -0.78; Rh 6.85 10.58 -0.78; Rh -1.67 7.58 -0.78; Rh 4.15 11.64 -0.54; Rh 5.02 2.65 -0.54; Rh 8.85 8.64 -0.54; Rh 0.33 5.65 -0.54; Rh 4.55 7.17 -0.54; Rh -0.15 10.17 -0.54; Rh 9.24 4.18 -0.54; Rh 0.72 1.18 -0.54; Si 9.94 1.96 0.00; Si 5.25 4.96 0.00; Si -4.14 10.95 0.00; Si 0.55 7.96 0.00; Si 1.85 11.34 0.00; Si 2.72 2.35 0.00; Si 6.54 8.35 0.00; Si -1.97 5.35 0.00"}, "layers": [{"copies": 1, "per_nm²": 0.6, "each_further_copy_eV": {"rev-vdW-DF2": -0.57, "r²SCAN+rVV10": -0.46, "optB88-vdW": -0.47, "RPBE": -0.36, "range": "0.21 eV, 45% of their mean size (0.11 eV without RPBE)", "signs": "agree"}, "in_rev-vdW-DF2": {"copies_by_their_bonds": {"Si to 4 Rh and 2 Si": 1}, "bonds_to_the_slab_Å": {"Si–Rh": "2.50 to 3.03", "Si–Si": "2.47 to 2.48"}, "mean_bader_charge_e": 0.33, "work_function_eV": 4.81, "largest_move_of_a_slab_atom_Å": 0.24, "the_last_copy's_wavenumbers_cm-1": "152 223 279", "structure_Å": "Si 11.80 0.59 0.91"}}, {"copies": 4, "per_nm²": 2.5, "each_further_copy_eV": {"rev-vdW-DF2": -0.49, "r²SCAN+rVV10": -0.37, "optB88-vdW": -0.38, "RPBE": -0.27, "range": "0.22 eV, 58% of their mean size (0.12 eV without RPBE)", "signs": "agree"}, "mean_of_all_copies_eV": {"rev-vdW-DF2": -0.51, "r²SCAN+rVV10": -0.4, "optB88-vdW": -0.41, "RPBE": -0.29}, "in_rev-vdW-DF2": {"copies_by_their_bonds": {"Si to 3 Rh and 2 Si": 4}, "bonds_to_the_slab_Å": {"Si–Rh": "2.49 to 2.70", "Si–Si": "2.42 to 2.50"}, "to_the_nearest_other_copy_Å": "5.57", "mean_bader_charge_e": 0.32, "work_function_eV": 4.7, "largest_move_of_a_slab_atom_Å": 0.29, "the_last_copy's_wavenumbers_cm-1": "146 238 270", "structure_Å": "Si 7.15 3.61 0.95; Si 11.85 0.61 0.95; Si -2.24 9.60 0.95; Si 2.46 6.60 0.95"}}, {"copies": 8, "per_nm²": 5.1, "each_further_copy_eV": {"rev-vdW-DF2": -0.2, "r²SCAN+rVV10": -0.08, "optB88-vdW": -0.08, "RPBE": 0.13, "range": "0.33 eV, 269% of their mean size (0.12 eV without RPBE)", "signs": "differ, but only by RPBE's"}, "mean_of_all_copies_eV": {"rev-vdW-DF2": -0.35, "r²SCAN+rVV10": -0.24, "optB88-vdW": -0.24, "RPBE": -0.08}, "in_rev-vdW-DF2": {"copies_by_their_bonds": {"Si to 2 Rh and 1 Si": 5, "Si to 2 Rh and 2 Si": 1, "Si to 3 Rh and 2 Si": 1, "Si to 1 Rh and 1 Si": 1}, "bonds_to_the_slab_Å": {"Si–Rh": "2.41 to 3.00", "Si–Si": "2.33 to 2.77"}, "to_the_nearest_other_copy_Å": "2.39 to 5.49", "contacts_of_bonding_length_between_copies": {"Si–Si": 5}, "mean_bader_charge_e": 0.27, "work_function_eV": 4.71, "largest_move_of_a_slab_atom_Å": 0.41, "the_last_copy_is_bonded": "Si to 1 Rh and 1 Si", "the_last_copy's_wavenumbers_cm-1": "164 247 284", "structure_Å": "Si 5.00 9.83 1.07; Si -0.91 8.93 1.75; Si 6.15 1.50 1.46; Si -0.84 11.35 1.36; Si 13.89 3.50 0.94; Si 8.69 5.66 1.42; Si -2.92 7.63 1.30; Si 2.69 9.64 1.67"}}, {"copies": 12, "per_nm²": 7.6, "each_further_copy_eV": {"rev-vdW-DF2": -0.41, "r²SCAN+rVV10": -0.39, "optB88-vdW": -0.28, "RPBE": -0.13, "range": "0.28 eV, 93% of their mean size (0.13 eV without RPBE)", "signs": "agree"}, "mean_of_all_copies_eV": {"rev-vdW-DF2": -0.37, "r²SCAN+rVV10": -0.29, "optB88-vdW": -0.25, "RPBE": -0.1}, "in_rev-vdW-DF2": {"copies_by_their_bonds": {"Si to 2 Rh and 1 Si": 9, "Si to 1 Si": 1, "Si to 3 Rh and 2 Si": 1, "Si to 1 Rh and 1 Si": 1}, "bonds_to_the_slab_Å": {"Si–Rh": "2.39 to 2.92", "Si–Si": "2.31 to 2.90"}, "to_the_nearest_other_copy_Å": "2.34 to 2.49", "contacts_of_bonding_length_between_copies": {"Si–Si": 11}, "mean_bader_charge_e": 0.2, "work_function_eV": 4.8, "largest_move_of_a_slab_atom_Å": 0.47, "the_last_copy_is_bonded": "Si to 2 Rh and 1 Si", "the_last_copy's_wavenumbers_cm-1": "149 196 265", "structure_Å": "Si 5.44 10.28 1.31; Si 0.90 11.79 2.67; Si 0.70 3.61 1.09; Si 7.32 11.64 1.62; Si -1.10 8.68 1.73; Si 6.43 1.85 1.39; Si -1.00 11.08 1.40; Si 12.25 1.96 1.52; Si 8.61 5.44 1.35; Si 8.46 3.05 1.82; Si -3.11 7.46 1.27; Si 3.03 9.73 1.61"}}, {"copies": 16, "per_nm²": 10.1, "each_further_copy_eV": {"rev-vdW-DF2": -0.37, "r²SCAN+rVV10": -0.28, "optB88-vdW": -0.24, "RPBE": -0.05, "range": "0.32 eV, 136% of their mean size (0.13 eV without RPBE)", "signs": "agree"}, "mean_of_all_copies_eV": {"rev-vdW-DF2": -0.37, "r²SCAN+rVV10": -0.29, "optB88-vdW": -0.25, "RPBE": -0.09}, "in_rev-vdW-DF2": {"copies_by_their_bonds": {"Si to 2 Rh and 1 Si": 8, "Si to 1 Rh and 1 Si": 3, "Si to 2 Rh": 2, "Si to 2 Rh and 2 Si": 2, "Si to 3 Rh and 2 Si": 1}, "bonds_to_the_slab_Å": {"Si–Rh": "2.37 to 3.04", "Si–Si": "2.32 to 2.89"}, "to_the_nearest_other_copy_Å": "2.28 to 2.47", "contacts_of_bonding_length_between_copies": {"Si–Si": 16}, "mean_bader_charge_e": 0.2, "work_function_eV": 4.69, "largest_move_of_a_slab_atom_Å": 0.5, "the_last_copy_is_bonded": "Si to 2 Rh and 1 Si", "the_last_copy's_wavenumbers_cm-1": "179 267 313", "structure_Å": "Si 2.95 7.68 1.29; Si 5.42 10.09 1.67; Si 8.15 5.02 1.41; Si 6.15 12.21 1.23; Si 8.16 7.31 2.13; Si 1.75 5.52 1.40; Si 3.61 3.96 1.82; Si -2.92 8.08 1.36; Si -0.80 9.06 1.98; Si -0.54 2.39 1.33; Si 8.26 2.66 1.94; Si 6.19 1.52 1.32; Si -0.82 11.44 1.38; Si -0.49 4.74 2.05; Si 2.44 0.19 1.85; Si 3.03 10.00 1.84"}}, {"copies": 20, "per_nm²": 12.6, "each_further_copy_eV": {"rev-vdW-DF2": -0.3, "r²SCAN+rVV10": -0.34, "optB88-vdW": -0.18, "RPBE": -0.07, "range": "0.27 eV, 121% of their mean size (0.16 eV without RPBE)", "signs": "agree"}, "mean_of_all_copies_eV": {"rev-vdW-DF2": -0.36, "r²SCAN+rVV10": -0.3, "optB88-vdW": -0.24, "RPBE": -0.08}, "in_rev-vdW-DF2": {"copies_by_their_bonds": {"Si to 2 Rh and 1 Si": 8, "Si to 1 Rh and 1 Si": 7, "Si to 1 Si": 3, "Si to 2 Rh": 1, "Si to 1 Rh and 2 Si": 1}, "bonds_to_the_slab_Å": {"Si–Rh": "2.36 to 3.02", "Si–Si": "2.33 to 2.92"}, "to_the_nearest_other_copy_Å": "2.34 to 2.44", "contacts_of_bonding_length_between_copies": {"Si–Si": 27}, "mean_bader_charge_e": 0.14, "work_function_eV": 4.66, "largest_move_of_a_slab_atom_Å": 0.35, "the_last_copy_is_bonded": "Si to 1 Rh and 2 Si", "the_last_copy's_wavenumbers_cm-1": "161 267 286", "structure_Å": "Si 6.47 1.44 1.50; Si 4.11 1.54 2.01; Si 3.63 -0.74 1.59; Si 8.52 2.58 1.97; Si 1.37 11.16 2.74; Si 1.91 5.50 1.36; Si -0.34 9.51 1.97; Si 9.02 4.88 1.81; Si 7.60 6.78 1.83; Si -4.00 10.78 2.83; Si -0.21 4.49 1.90; Si 3.24 10.06 1.68; Si 12.67 2.21 1.37; Si 5.59 10.41 1.34; Si -2.13 5.58 2.85; Si 7.36 11.89 1.78; Si -2.00 7.74 1.83; Si -4.17 8.61 1.95; Si 3.06 7.70 1.42; Si 5.19 6.47 1.98"}}, {"copies": 24, "per_nm²": 15.2, "each_further_copy_eV": {"rev-vdW-DF2": -0.07, "r²SCAN+rVV10": -0.04, "optB88-vdW": 0.06, "RPBE": 0.21, "range": "0.28 eV, of values near zero (0.13 eV without RPBE)", "signs": "differ"}, "mean_of_all_copies_eV": {"rev-vdW-DF2": -0.31, "r²SCAN+rVV10": -0.25, "optB88-vdW": -0.19, "RPBE": -0.04}, "in_rev-vdW-DF2": {"copies_by_their_bonds": {"Si to 2 Rh and 1 Si": 8, "Si to 1 Si": 7, "Si to 1 Rh and 1 Si": 5, "Si to 1 Rh and 2 Si": 4}, "bonds_to_the_slab_Å": {"Si–Rh": "2.36 to 3.00", "Si–Si": "2.40 to 2.89"}, "to_the_nearest_other_copy_Å": "2.30 to 2.39", "contacts_of_bonding_length_between_copies": {"Si–Si": 34}, "mean_bader_charge_e": 0.12, "work_function_eV": 4.76, "largest_move_of_a_slab_atom_Å": 0.32, "the_last_copy_is_bonded": "Si to 1 Rh and 2 Si", "the_last_copy's_wavenumbers_cm-1": "211 315 345", "structure_Å": "Si 6.70 10.40 1.74; Si -2.09 7.65 1.78; Si 2.51 2.59 2.83; Si -0.75 11.40 1.46; Si -0.24 9.12 2.13; Si 12.45 1.95 1.40; Si 7.10 6.14 1.73; Si 4.67 11.49 1.90; Si 10.50 1.61 2.82; Si 4.75 2.98 2.14; Si -2.20 5.51 2.84; Si 6.26 1.38 1.48; Si 8.99 4.79 1.84; Si -0.53 4.24 1.69; Si 1.80 4.53 1.43; Si 2.71 10.31 2.25; Si 5.35 5.10 2.96; Si 3.09 8.23 1.24; Si 8.40 2.51 1.93; Si 3.51 6.05 1.82; Si -4.13 8.69 1.88; Si -4.43 10.80 2.88; Si 6.93 8.24 2.86; Si 2.67 0.35 1.92"}}, {"copies": 26, "per_nm²": 16.4, "each_further_copy_eV": {"rev-vdW-DF2": 0.39, "r²SCAN+rVV10": 0.5, "optB88-vdW": 0.56, "RPBE": 0.7, "range": "0.31 eV, 58% of their mean size (0.17 eV without RPBE)", "signs": "agree"}, "mean_of_all_copies_eV": {"rev-vdW-DF2": -0.25, "r²SCAN+rVV10": -0.2, "optB88-vdW": -0.13, "RPBE": 0.02}, "in_rev-vdW-DF2": {"copies_by_their_bonds": {"Si to 2 Rh and 1 Si": 11, "Si to 1 Si": 9, "Si to 1 Rh and 2 Si": 5, "Si to 1 Rh and 1 Si": 1}, "bonds_to_the_slab_Å": {"Si–Rh": "2.39 to 3.04", "Si–Si": "2.40 to 2.88"}, "to_the_nearest_other_copy_Å": "2.28 to 2.44", "contacts_of_bonding_length_between_copies": {"Si–Si": 39}, "mean_bader_charge_e": 0.1, "work_function_eV": 4.83, "largest_move_of_a_slab_atom_Å": 0.39, "the_last_copy_is_bonded": "Si to 1 Rh and 2 Si", "the_last_copy's_wavenumbers_cm-1": "204 347 383", "structure_Å": "Si 7.44 11.77 1.78; Si 4.68 8.13 1.90; Si 2.44 8.98 1.82; Si 6.82 7.33 2.84; Si 8.59 8.66 1.99; Si 2.01 11.01 3.00; Si -3.88 10.76 2.80; Si 9.72 2.14 3.03; Si 0.22 2.08 1.69; Si 11.45 3.25 1.90; Si 3.75 5.89 1.70; Si 7.45 5.42 1.45; Si 8.10 3.07 1.59; Si 5.73 0.16 2.17; Si 0.62 7.97 2.94; Si -2.82 7.28 1.52; Si -1.83 11.13 1.47; Si 2.29 2.52 2.67; Si 5.85 2.43 1.59; Si -1.14 8.89 1.66; Si 1.88 4.54 1.55; Si -2.05 5.42 2.89; Si 5.48 4.54 2.69; Si 0.10 5.88 2.04; Si 5.50 10.45 1.44; Si 9.47 0.02 2.09"}}, {"copies": 28, "per_nm²": 17.7, "each_further_copy_eV": {"rev-vdW-DF2": 0.42, "r²SCAN+rVV10": 0.57, "optB88-vdW": 0.73, "RPBE": 0.65, "range": "0.31 eV, 52% of their mean size (0.31 eV without RPBE)", "signs": "agree"}, "mean_of_all_copies_eV": {"rev-vdW-DF2": -0.21, "r²SCAN+rVV10": -0.14, "optB88-vdW": -0.07, "RPBE": 0.07}, "in_rev-vdW-DF2": {"copies_by_their_bonds": {"Si to 1 Rh and 2 Si": 8, "Si to 2 Rh and 1 Si": 8, "no bond to the slab": 4, "Si to 1 Rh and 1 Si": 4, "Si to 1 Si": 4}, "bonds_to_the_slab_Å": {"Si–Rh": "2.46 to 2.84", "Si–Si": "2.48 to 2.92"}, "to_the_nearest_other_copy_Å": "2.31 to 2.38", "contacts_of_bonding_length_between_copies": {"Si–Si": 44}, "mean_bader_charge_e": 0.09, "work_function_eV": 4.78, "largest_move_of_a_slab_atom_Å": 0.28, "the_last_copy_is_bonded": "Si to 1 Rh and 2 Si", "the_last_copy's_wavenumbers_cm-1": "198 338 355", "structure_Å": "Si -2.33 11.82 1.80; Si 7.34 11.89 1.66; Si 2.69 1.72 3.15; Si 0.77 2.19 1.82; Si -1.18 8.90 1.66; Si -3.10 7.49 1.34; Si 6.52 7.70 3.14; Si 5.42 10.49 1.34; Si -0.10 11.18 1.82; Si 11.76 2.83 1.80; Si 4.52 2.78 2.08; Si 4.60 8.19 1.82; Si 3.64 11.76 2.08; Si 7.06 5.82 1.80; Si 0.51 7.83 2.95; Si 9.90 1.84 2.95; Si 9.29 5.19 1.82; Si 6.30 1.50 1.34; Si 1.60 4.50 1.34; Si 1.82 10.70 3.14; Si -2.00 4.71 3.15; Si -0.18 5.77 2.08; Si 2.36 8.82 1.80; Si 8.21 2.90 1.66; Si 3.52 5.90 1.66; Si 5.20 4.83 2.95; Si -4.19 10.82 2.95; Si 8.34 8.77 2.08"}}], "denser_layers": "With 32 copies DFT's relaxations left no such layer: a copy rose out of contact with the slab (1 start). So the last row is where the search ended, and a real layer may saturate before or after it.", "unevenness": "In rev-vdW-DF2 these counts lie above patches of a thinner and a denser layer: 8 (0.52 eV a cell). Either the copies gather into islands, or the cell or the search missed a lower arrangement.", "whether_the_methods_agree_on_further_copies": {"margin_eV": 0.05, "on_each_member's_sign": {"agree": 7, "disagree": 2}, "on_each_pair's_order": {"agree": 29, "disagree": 1, "too_close_to_tell": 6}}, "run_times": ["a search for a fragment's layers with the learned potential PET-MAD (132 atoms): 6,828 s on 16 vCPUs (AMD EPYC).", "anneals by molecular dynamics, and relaxations with a learned potential, and not DFT, 10 runs (97 to 128 atoms): 25 to 118 s each on one shared H100.", "relaxations with a learned potential, and not DFT, 10 runs (97 to 128 atoms): 1 to 2 s each on one shared H100.", "rev-vdW-DF2 relaxation of a slab in our DFT code, 37 runs (96 to 128 atoms): 34 to 287 s each on 16 vCPUs (AMD EPYC).", "rev-vdW-DF2 single point on a slab in our DFT code, with a search for lower electronic states, 11 runs (96 to 124 atoms): 20 to 371 s each on 16 vCPUs (AMD EPYC).", "r²SCAN+rVV10 single point on a slab in our DFT code, with a search for lower electronic states, 10 runs (96 to 124 atoms): 98 to 206 s each on 16 vCPUs (AMD EPYC).", "optB88-vdW single point on a slab in our DFT code, with a search for lower electronic states, 10 runs (96 to 124 atoms): 30 to 53 s each on 16 vCPUs (AMD EPYC, Intel Xeon).", "RPBE single point on a slab in our DFT code, with a search for lower electronic states, 10 runs (96 to 124 atoms): 19 to 45 s each on 16 vCPUs (AMD EPYC).", "rev-vdW-DF2 force constants of an adsorbate by finite differences in our DFT code, 9 runs (97 to 124 atoms): 121 to 191 s each on 16 vCPUs (AMD EPYC)."]}